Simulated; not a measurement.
{"formula": "Ba3Y(BO3)3", "space_group": "R-3", "property": "Seebeck coefficient against doping and temperature", "of": {"carriers": "electrons"}, "method": {"name": "Boltzmann equation at a constant relaxation time, on HSE06's bands with spin–orbit coupling, as our own script fitted them to its levels and r²SCAN's", "program": "The DFT code and BoltzTraP2 26.3.1", "known_error": "In our only tests with gaps over 1 eV in r²SCAN, on three oxides and TiCoSb, whose gaps reach 2.2 eV, it fell short of all 14 measured coefficients, typically by a third."}, "notes": ["BoltzTraP2 interpolated the bands from 79 k-points that symmetry leaves distinct, and misses further points near the edges by about 2 meV.", "Each mass is that of one parabolic band with as many electrons and the same conductivity or Seebeck coefficient.", "The values without an axis are for grains of all orientations side by side.", "While one sign of carrier conducts, the coefficient depends on how the relaxation time changes with energy, and not on its length. The second set of values has scattering in proportion to the density of states, which in doped crystals missed measurements by more, nearly always falling short, and sometimes had the wrong sign.", "The highest power factor is sought among the dopings of 10¹⁷ to 10²¹ per cm³ that give the coefficient the carriers' own sign, and leave the Fermi level within 0.5 eV of the gap.", "Doping only moves the Fermi level in the static crystal's bands, which is crude at 10²¹ per cm³. Phonon drag and polarons are left out, and whether the crystal can be so doped or so heated isn't calculated.", "The remaining notes are on the crystal's structure and ground state.", "The gap in r²SCAN is typically 20 to 30% too narrow, by our tests."], "caution": "The crystal's structure or ground state is in some doubt; see the notes after the results.", "values": {"net_doping_per_cm3": [1e+18, 1e+19, 1e+20, 1e+21], "seebeck_coefficient_microvolt_per_K": {"300 K": [-489, -309, -185, -69], "600 K": [-668, -471, -284, -119], "900 K": [-732, -534, -338, -153]}, "seebeck_coefficient_with_scattering_by_density_of_states_microvolt_per_K": {"300 K": [-327, -143, -29, -11], "600 K": [-499, -304, -129, -29], "900 K": [-598, -401, -210, -60]}, "seebeck_coefficient_by_axis_microvolt_per_K": {"a": {"300 K": [-485, -306, -183, -72], "600 K": [-667, -470, -284, -119], "900 K": [-730, -532, -336, -150]}, "c": {"300 K": [-495, -315, -187, -64], "600 K": [-669, -472, -284, -120], "900 K": [-735, -537, -341, -158]}}, "conductivity_over_relaxation_time_1e18_per_ohm_m_s": {"300 K": [0.033, 0.31, 2.4, 18], "600 K": [0.02, 0.2, 1.8, 14], "900 K": [0.013, 0.13, 1.3, 10]}, "conductivity_over_relaxation_time_by_axis_1e18_per_ohm_m_s": {"a": {"300 K": [0.032, 0.3, 2.3, 17], "600 K": [0.019, 0.19, 1.8, 13], "900 K": [0.013, 0.13, 1.2, 9.9]}, "c": {"300 K": [0.035, 0.33, 2.7, 19], "600 K": [0.021, 0.21, 2.0, 15], "900 K": [0.015, 0.15, 1.4, 12]}}, "fermi_level_above_the_conduction_band_bottom_eV": {"300 K": [-0.06, 0.0, 0.07, 0.19], "600 K": [-0.24, -0.12, 0.01, 0.16], "900 K": [-0.45, -0.27, -0.09, 0.11]}, "conductivity_mass_in_electron_masses": {"300 K": [0.85, 0.91, 1.2, 1.6], "600 K": [1.4, 1.4, 1.5, 2.0], "900 K": [2.1, 2.1, 2.2, 2.7]}, "seebeck_mass_in_electron_masses": {"300 K": [0.96, 1.1, 1.8, 2.4], "600 K": [1.9, 1.9, 2.1, 2.2], "900 K": [2.1, 2.1, 2.1, 2.1]}, "highest_power_factor_over_relaxation_time_1e10_W_per_m_K2_s": {"300 K": 11, "600 K": 22, "900 K": 26}, "doping_at_that_power_factor_per_cm3": {"300 K": 4e+20, "600 K": 5e+20, "900 K": 7e+20}, "seebeck_coefficient_at_that_power_factor_microvolt_per_K": {"300 K": -119, "600 K": -164, "900 K": -183}, "gap_of_these_bands_eV": 6.45}, "structure": {"cell": {"a": 12.906, "c": 9.58}, "sites": [["Ba", "18f", 0.04, 0.4687, 0.3088], ["Y", "3a", 0, 0, 0], ["Y", "3b", 0, 0, 0.5], ["B", "18f", 0.0573, 0.1936, 0.2357], ["O", "18f", 0.0081, 0.2595, 0.1882], ["O", "18f", 0.0396, 0.8825, 0.1455], ["O", "18f", 0.0524, 0.1662, 0.3766]], "relaxed_in": "r²SCAN", "starting_structure": "a calculated one from the Materials Cloud three-dimensional crystals database, as copied in the data set Massive Atomic Diversity"}, "ground_state": {"method": "r²SCAN", "program": "dft", "energy_above_hull_meV_per_atom": 6, "magnetic_order": "none"}, "notes_on_the_results": {"notes": ["The bands are r²SCAN's, corrected by a fit to HSE06's own levels at 46 k-points. Near the edges the fit misses a point that is left out of it by about 10 meV, on average.", "The bands have a gap of 6.45 eV, against a gap of 5.39 eV in r²SCAN with spin–orbit coupling.", "Within 0.3 eV of their bottom, the conduction bands have minima at Γ (one valley) and at Γ (one valley, shared by 2 bands, 0.07 eV higher).", "The remaining notes are on the crystal's structure and ground state.", "The crystal lies 6 meV per atom above another structure of this formula, one from the Materials Project in space group P6_3cm."]}, "run_times": {"this_property": ["r²SCAN+SOC single point with band energies, 5 runs (32 atoms, 3×3×3 k-mesh): from 16 s (bands at 4 k-points) to 63 s (bands at 46 k-points) on 16 vCPUs (AMD EPYC), summing to 3.3 min.", "Gaussian-process model of a hybrid's correction to the bands, 4 runs: 2 s each on 4 vCPUs (AMD EPYC), summing to 8 s.", "HSE06+SOC single point with band energies, 6 runs (32 atoms, 2×2×2 k-mesh, light settings): from 93 s (bands at 6 k-points) to 2.5 min (bands at 9 k-points) on 32 vCPUs (AMD EPYC), summing to 11 min.", "BoltzTraP2, band interpolation and Boltzmann transport (32 atoms, 27 bands, 79 irreducible k-points): 7 s on 4 vCPUs (AMD EPYC).", "BoltzTraP2, band interpolation and search for valleys (32 atoms, 27 bands, 79 irreducible k-points): 2 s on 4 vCPUs (AMD EPYC).", "Together these used 6.9 vCPU-hours."]}}